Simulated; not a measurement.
{"formula": "HfZrAs2Te2", "space_group": "Imm2", "property": "relaxed structure and formation energy", "method": {"name": "r²SCAN", "program": "dft", "known_error": "On compounds other than oxides and halides in our tests, it missed measured formation enthalpies by 0.06 eV per atom and volumes by 1.6% on average. Its competing phases and elements may have used one too. Put on one zero, their energies agreed within 0.13 meV per atom in nine of ten, but about one magnetic run in fifty ended in another state."}, "notes": ["The values with spin–orbit coupling rest on a further run, with no atom moved. All the others leave it out.", "The hull is built from a list of measured and predicted phases of these elements, in the same method. Most of those were relaxed by a learned potential and then loosely by DFT, which in a few left the potential's cell as it was.", "In our tests the cohesive energies of 22 transition metals missed by 0.4 eV per atom on average, and a compound carries its elements' errors in proportion.", "The states at the Fermi level are averaged over about 0.1 eV.", "A label such as Te1 counts that element's sites, in the structure's order.", "Our list of phases has no other structure of this formula, so none was compared."], "structure": {"cell": {"a": 3.763, "b": 5.68, "c": 13.36}, "sites": [["Hf", "2a", 0, 0, 0], ["Zr", "2a", 0, 0, 0.2492], ["As", "4d", 0, 0.2817, 0.6236], ["Te", "2b", 0, 0.5, 0.3306], ["Te", "2b", 0, 0.5, 0.9212]], "relaxed_in": "r²SCAN", "before_relaxation": {"source": "a calculated one from the Open Quantum Materials Database", "space_group": "Imm2", "cell": {"a": 3.722, "b": 5.461, "c": 13.513}, "sites": [["Hf", "2a", 0, 0, 0], ["Zr", "2a", 0, 0, 0.2402], ["As", "4d", 0, 0.2439, 0.6189], ["Te", "2b", 0, 0.5, 0.3295], ["Te", "2b", 0, 0.5, 0.9128]]}}, "values": {"formation_energy_eV_per_atom": -0.958, "energy_above_hull_meV_per_atom": 18, "cohesive_energy_eV_per_atom": 4.68, "band_gap_eV": 0.0, "states_at_fermi_level_per_eV_per_atom": 0.12, "unenhanced_sommerfeld_coefficient_mJ_per_K2_per_mol_of_atoms": 0.29, "density_g_per_cm3": 7.85, "volume_Å3_per_atom": 23.8, "magnetic_order": "none", "formation_energy_with_spin_orbit_eV_per_atom": -0.956, "band_gap_with_spin_orbit_eV": 0.0, "states_at_fermi_level_with_spin_orbit_per_eV_per_atom": 0.08, "dimensions_of_bonding": 3, "is_polar": true, "nearest_neighbours_Å": {"As–As": 2.48, "Hf–As": 2.79, "Zr–As": 2.81, "Hf–Te": 2.94, "Zr–Te": 2.97}, "neighbours": {"Hf": "4 As at 2.79 Å, 4 Te (2 at 2.94 and 2 at 3.03 Å) and 1 Zr at 3.33 Å", "Zr": "4 As at 2.81 Å, 4 Te (2 at 2.97 and 2 at 3.04 Å) and 1 Hf at 3.33 Å", "As": "1 As at 2.48 Å, 2 Hf at 2.79 Å and 2 Zr at 2.81 Å", "Te1": "2 Hf at 2.94 Å and 2 Zr at 3.04 Å", "Te2": "2 Zr at 2.97 Å and 2 Hf at 3.03 Å"}, "shortest_distances_of_other_pairs_Å": {"Hf–Hf": 3.76, "Zr–Zr": 3.76}, "lowest_mixture_of_other_formulas": [{"formula": "ZrAs2", "space_group": "Pnma", "share_of_atoms": 0.5, "formation_energy_eV_per_atom": -0.959, "structure_is_from": "the Materials Project"}, {"formula": "HfTe2", "space_group": "P-3m1", "share_of_atoms": 0.5, "formation_energy_eV_per_atom": -0.994, "structure_is_from": "the Materials Project"}], "energy_above_that_mixture_meV_per_atom": 18}, "notes_on_the_results": {"notes": ["DFT reaches this structure both by itself and after a learned potential has taken the relaxation's first steps. No distortion of lower symmetry was looked for, except any that an order of spins or orbitals brings, so the crystal may be unstable against one.", "Through its 4 As and 4 Te, Hf shares faces with 2 Hf and 1 Zr, edges with 6 Zr, and corners with 2 Hf. Through its 4 As and 4 Te, Zr shares faces with 1 Hf and 2 Zr, edges with 6 Hf, and corners with 2 Zr.", "The formation energy is relative to hcp Hf, ω-Zr (lower in r²SCAN than its usual form), black As (not its usual form) and trigonal Te.", "No lower state came from starting with parallel spins.", "It has no gap, as the valence and conduction bands overlap, by at least 0.32 eV.", "With spin–orbit coupling it has no gap, as the valence and conduction bands overlap by at least 0.05 eV. Without it there is none, as they overlap by at least 0.32 eV. The two overlaps come from different k-points, so a change in them needn't all be the coupling's."]}, "run_times": {"relaxation_and_ground_state": ["The learned potential PET-MAD, first guess at the structure, which DFT may not use (6 atoms): 16 s on 4 vCPUs (AMD EPYC).", "r²SCAN single point, 6 runs (6 atoms): from 11 s (240 k-points, light settings) to 31 s (648 k-points) on 4 vCPUs (AMD EPYC), summing to 1.9 min.", "r²SCAN relaxation, 2 runs (6 atoms): 15 s (320 k-points, 7 steps) and 15 s (648 k-points, 4 steps) on 16 vCPUs (AMD EPYC).", "r²SCAN relaxation (6 atoms, 135 k-points, 11 steps): 25 s on 4 vCPUs (AMD EPYC).", "r²SCAN single point with band energies, 2 runs (6 atoms, 432 k-points): 16 s (bands at 249 k-points) and 31 s (bands at 917 k-points) on 16 vCPUs (AMD EPYC).", "r²SCAN single point with band energies, 2 runs (6 atoms, 432 k-points, bands at 11 k-points): 20 to 23 s each on 4 vCPUs (AMD EPYC).", "r²SCAN single point with density of states (6 atoms, 135 k-points, 1,080-point k-mesh for the density of states): 32 s on 4 vCPUs (AMD EPYC).", "r²SCAN+SOC single point with density of states (6 atoms, 135 k-points, 1,080-point k-mesh for the density of states): 39 s on 16 vCPUs (AMD EPYC).", "r²SCAN+SOC single point with band energies (6 atoms, 135 k-points, bands at 12 k-points): 42 s on 4 vCPUs (AMD EPYC).", "Together these used 49 vCPU-minutes."]}}